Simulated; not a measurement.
{"formula": "NpHAt2", "space_group": "R3m", "property": "relaxed structure and formation energy", "method": {"name": "r²SCAN+rVV10", "program": "dft", "known_error": "On compounds of Pa to Cm in our tests, with or without rVV10, it missed over 50 measured formation enthalpies by 0.07 to 0.08 eV per atom and 147 volumes by 2.2% on average."}, "notes": ["DFT took every step of the relaxation. No distortion of lower symmetry was looked for, except any that an order of spins or orbitals brings, so the crystal may be unstable against one.", "The values with spin–orbit coupling rest on a further run, with no atom moved and the spins started along c. All the others leave it out. With Pa to Cm we haven't tested the coupling's effect on the formation energy against measurement, and it can differ much between functionals and between programs.", "The hull is built from a list of measured and predicted phases of these elements, in the same method. Most of those were relaxed by a learned potential and then loosely by DFT, which in a few left the potential's cell as it was.", "The formation energy leaves out zero-point energy, which matters with so much hydrogen.", "A label such as At1 counts that element's sites, in the structure's order.", "Nearly all the compounds of At from which the hull is built are copies of like elements' compounds, so a missing competing phase is likelier than usual.", "Spin–orbit coupling, left out unless a result names it, is strong in At. In our r²SCAN tests it raised four astatides' formation energies by 0.2 eV per At atom, lowered KAtF₄'s by as much, and narrowed the astatides' gaps by up to 0.9 eV.", "A partly filled 5f shell has several states in r²SCAN, and a calculation can end in one that is up to 0.1 eV per atom above the lowest, with another gap and another ranking of the magnetic orders.", "The moments on neptunium are the spins alone, without the orbital moment, which opposes the spin and is usually as large or larger. The real moments on neptunium, and their order, may be quite different, or they may vanish.", "With spin–orbit coupling a gap in r²SCAN+rVV10 is usually too narrow, so it needn't be nearer the real one than the gap without.", "r²SCAN+rVV10 can choose the wrong magnetic order, or give one to a crystal that really has none."], "caution": "Some of these results are doubtful; see the notes after them.", "values": {"formation_energy_eV_per_atom": -1.018, "energy_above_hull_meV_per_atom": 0, "band_gap_eV": 1.58, "gap_is_direct": false, "least_direct_gap_eV": 1.59, "density_g_per_cm3": 9.15, "volume_Å3_per_atom": 29.86, "magnetic_order": "antiferromagnetic", "kind_of_order_is_decided_in_this_method": false, "net_moment_μB_per_formula_unit": 0.0, "formation_energy_with_spin_orbit_eV_per_atom": -0.869, "band_gap_with_spin_orbit_eV": 1.36, "dimensions_of_bonding": 2, "is_polar": true, "nearest_neighbours_Å": {"Np–H": 2.4, "H–At": 3.27, "Np–At": 3.29}, "neighbours": {"Np": "3 H at 2.40 Å and 6 At (3 at 3.29 and 3 at 3.30 Å)", "H": "3 Np at 2.40 Å", "At1": "3 H at 3.27 Å and 3 Np at 3.29 Å", "At2": "3 Np at 3.30 Å"}, "lowest_mixture_of_other_formulas": [{"formula": "NpAt3", "space_group": "P6_3/m", "share_of_atoms": 0.667, "formation_energy_eV_per_atom": -1.102, "structure_is_by_analogy": true}, {"formula": "NpH3", "space_group": "Pm-3n", "share_of_atoms": 0.333, "formation_energy_eV_per_atom": -0.618, "structure_is_by_analogy": true}], "energy_above_that_mixture_meV_per_atom": -78}, "structure": {"cell": {"a": 4.15, "c": 24.022}, "sites": [["Np", "3a", 0, 0, 0], ["H", "3a", 0, 0, 0.3321], ["At", "3a", 0, 0, 0.5726], ["At", "3a", 0, 0, 0.7608]], "relaxed_in": "r²SCAN+rVV10", "before_relaxation": {"source": "a guess, made by putting other elements into another crystal's structure, with its cell estimated from like compounds, by learned potentials and a fit to DFT's volumes", "space_group": "Cm", "cell": {"a": 7.315, "b": 4.225, "c": 8.726, "beta": 105.09}, "sites": [["Np", "2a", 0, 0, 0], ["H", "2a", 0.334, 0, 0.0002], ["At", "2a", 0.5864, 0, 0.7368], ["At", "2a", 0.748, 0, 0.2629]]}}, "notes_on_the_results": {"notes": ["The crystal's relaxation began in space group Cm with 4 atoms in the primitive cell, and ended within 0.03 Å of the higher symmetry of space group R3m.", "Through its 3 H, Np shares edges with 3 At, and corners with 6 Np (Np–H–Np 120°) and 3 At. Through its 3 H, At1 shares edges with 3 Np, and corners with 3 Np and 6 At (At–H–At 79°).", "The strongest bonds, judged by their lengths, form layers, and the shortest contact between those is At–At at 4.23 Å.", "The formation energy is relative to α-Np, H₂ molecules and solid At₂ (a calculated form, as the solid has never been made).", "Another structure of this formula, one built by analogy with a form of NpHI₂, in space group Cm, is level with the crystal, and has nearly the same volume.", "Astatine and neptunium have no stable isotopes, so this crystal is radioactive.", "Its gap is called direct or indirect in the zone of the magnetic cell, which is 4 times as large as the crystal's primitive cell and folds its bands. r²SCAN puts the filled 5f levels of neptunium too high and the empty ones too low, so the real gap may be much wider than r²SCAN's.", "Spin–orbit coupling changes the gap by at most a third, and on average narrows the direct gaps by under a third of the least one, so the bands are taken not to be inverted by it. Its band edges weren't searched for again with spin–orbit coupling, so its gap with that may be too wide.", "Its orders lie further apart than couplings of spins could put them, mostly by their fillings of the 5f orbitals, so the order is in doubt."]}, "run_times": {"relaxation_and_ground_state": ["r²SCAN+rVV10 single point, 9 runs (spin-polarised): from 50 s (4 atoms, 72 k-points) to 16 min (4 atoms, 336 k-points) on 4 vCPUs (Intel Xeon), summing to 32 min.", "r²SCAN+rVV10 single point (16 atoms, 48 k-points, spin-polarised, light settings): 3.1 min on 16 vCPUs (Intel Xeon).", "r²SCAN+rVV10 relaxation, with its SCF unconverged, 5 runs (spin-polarised): from 1.7 min (8 atoms, 36 k-points) to 19 min (16 atoms, 108 k-points) on 16 vCPUs (Intel Xeon), summing to 29 min.", "r²SCAN+rVV10 relaxation, unconverged (4 atoms, 144 k-points, spin-polarised, 30 steps): 17 min on 16 vCPUs (Intel Xeon).", "r²SCAN+rVV10 relaxation, 5 runs (spin-polarised): from 3.9 min (4 atoms, 144 k-points, 10 steps) to 81 min (16 atoms, 24 k-points, 27 steps) on 16 vCPUs, summing to 2.0 h.", "r²SCAN+rVV10 relaxation (16 atoms, 108 k-points, spin-polarised, 2 steps): 33 min on 32 vCPUs (Intel Xeon).", "r²SCAN+rVV10 single point with band energies, 3 runs (16 atoms, spin-polarised): from 22 min (3×3×3 k-mesh, bands at 13 k-points) to 50 min (108 k-points, bands at 107 k-points) on 16 vCPUs (Intel Xeon), summing to 1.8 h.", "r²SCAN+rVV10+SOC single point with band energies, with its SCF unconverged (16 atoms, 3×3×3 k-mesh, bands at 13 k-points): 1.8 h on 16 vCPUs (Intel Xeon).", "r²SCAN+rVV10+SOC single point with band energies (16 atoms, 3×3×3 k-mesh, bands at 13 k-points): 3.5 h on 16 vCPUs (Intel Xeon).", "Together these used 179 vCPU-hours."]}}